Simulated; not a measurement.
{"formula": "CsYBeSe3", "space_group": "Cmcm", "property": "effective masses", "method": {"name": "r²SCAN+rVV10 without spin–orbit coupling or phonons, as the bare bands' conductivity masses, averaged over each edge's carriers at 300 K", "program": "The DFT code and BoltzTraP2 26.3.1", "known_error": "In our tests against HSE06 with spin–orbit coupling, r²SCAN's mean masses were 8% off for the electrons of 12 semiconductors and 13% off for the holes of nine, which were mostly too light."}, "notes": ["A carrier's mass is the harmonic mean over directions.", "The distance to the next band is the least at one k-point, among the states within 0.1 eV of the edge.", "Coordinates of k are in the reciprocal axes of the conventional cell.", "The remaining notes are on the crystal's structure and ground state.", "The gap in r²SCAN+rVV10 is typically 20 to 30% too narrow, by our tests."], "structure": {"cell": {"a": 4.027, "b": 15.787, "c": 10.791}, "sites": [["Cs", "4c", 0, 0.2633, 0.25], ["Y", "4a", 0, 0, 0], ["Be", "4c", 0, 0.5421, 0.25], ["Se", "4c", 0, 0.9526, 0.25], ["Se", "8f", 0, 0.3839, 0.5743]], "relaxed_in": "r²SCAN+rVV10", "starting_structure": "a calculated one, made by putting other elements into a structure from the Materials Project or the Crystallography Open Database and relaxing it with the learned potential PET-OMat"}, "values": {"electron_mass_mₑ": 0.6, "electron_masses_by_direction_mₑ": {"along a": 0.28, "along c": 1.3, "along b": 1.4}, "electron_density_of_states_mass_mₑ": 0.77, "effective_density_of_conduction_states_at_300_K_per_cm3": 1.7e+19, "conduction_bottom_at": "zone-boundary point k = (0, 1, 0)", "distance_to_the_next_conduction_band_eV": 0.29, "hole_mass_mₑ": 0.69, "hole_masses_by_direction_mₑ": {"along a": 0.26, "along c": 2.9, "along b": 5.2}, "hole_density_of_states_mass_mₑ": 1.3, "effective_density_of_valence_states_at_300_K_per_cm3": 3.8e+19, "valence_top_at": "Γ", "distance_to_the_next_valence_band_eV": 0.01}, "ground_state": {"method": "r²SCAN+rVV10", "program": "dft", "energy_above_hull_meV_per_atom": 18, "magnetic_order": "none"}, "run_times": {"this_property": ["r²SCAN+rVV10 single point with band energies, 6 runs (12 atoms, 48 k-points): from 6 s (bands at 42 k-points) to 17 s (bands at 320 k-points) on 16 vCPUs (AMD EPYC), summing to 80 s.", "BoltzTraP2, band interpolation and Boltzmann transport (12 atoms, 6 bands, 676 irreducible k-points): 18 s on 4 vCPUs (AMD EPYC).", "Together these used 23 vCPU-minutes."]}}